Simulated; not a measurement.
{"series": "Zn through openings in monolayer 1T-PtS₂", "what_changes": "the opening", "about": "These values are gathered from the members' own records, and the series may have further members that aren't given here. A pair of members is compared in the methods that have both. The methods disagree on it if two put it in opposite orders, each by more than any stated margin, and it's otherwise too close to tell if one is within that margin. Signs are counted likewise. A percentage is null where the mean size is within the margin. Agreement between methods doesn't show that they're right.", "quantities": [{"quantity": "the barrier for one neutral atom to pass through, from where it lands on the upper face (0 where it falls into the opening; a low one can hide a deep trap, as it leaves out the energy to get away), in eV"}, {"quantity": "the atom's binding energy in the deepest minimum that was found at the opening with the sheet's atoms in their places, from the free atom (positive where it binds), in eV", "methods_and_checks": ["Plane-wave PAW DFT in our DFT code, on a neutral, free-standing sheet. r²SCAN+rVV10 (in TaS₂ and NbS₂, rev-vdW-DF2) relaxed the minima and paths, which the learned potential PET-MAD-S 1.6 proposed, and the other functionals are single points at its structures. The barriers are unchecked, as we found no measured one for a metal's passage through a known opening. Against related measurements, mostly on supported sheets or bulk crystals, r²SCAN+rVV10 missed two of our marks. Taking a top under the free atom's energy plus 0.3 eV as passable, it gave 4 of 5 reported outcomes (3 of them inferred with DFT's help), but not the only one that was blocked, Au at bilayer silica. For K on graphene it gave a binding 46% (0.46 eV) stronger, and a height just over 7% lower, than those on graphite, against marks of 25% and 7%. It met our marks on 6 bond lengths in graphene's holes (1.2% off on average; 4 are EXAFS fits of N-doped carbon powders) and on adatoms' sites and magnetism (5 of 6 right, but not Co's site). The search can miss a lower path or minimum. A second one, with other random starts and twice the effort, moved 5 of 58 random cases' barriers by over 0.1 eV: one down by 0.4 eV (53%), and four up by 8 to 14%. Another learned potential led DFT to a barrier over 0.1 eV lower in 2 of 27 (by 4 to 5%), and to such a deeper minimum in 1 of 28 (by 7% of its binding). Cells about twice as large moved 10 barriers by 0.05 eV on average (1.5% of their mean, but 45% of the smallest), and their binding energies by up to 7%, though the cases that depend most on the k-mesh weren't among them. In 4 cases VASP, on the same structures, differed by up to 0.02 eV in the barrier (at most 8%) and up to 0.13 eV in the binding energy (29% of that one)."], "members": [{"member": "no defect", "note": "The finer k-mesh moved r²SCAN+rVV10's binding energy from 1.31 to 1.11 eV, so it probably depends on the cell's size too.", "r²SCAN+rVV10": 1.11, "HSE06+rVV10": 0.79, "rev-vdW-DF2": 0.55, "RPBE": 0.17}, {"member": "one S vacancy in the upper face", "r²SCAN+rVV10": 1.61, "HSE06+rVV10": 1.67, "rev-vdW-DF2": 0.89, "RPBE": 0.28}, {"member": "two S vacancies, one in each face and as close as they can be", "r²SCAN+rVV10": 2.07, "HSE06+rVV10": 1.97, "rev-vdW-DF2": 1.41, "RPBE": 0.94}], "agreement": {"margin": 0.1, "all methods": {"on_each_member's_sign": {"agree": 3, "disagree": 0}, "on_each_pair's_order": {"agree": 3, "disagree": 0}}, "HSE06+rVV10 against r²SCAN+rVV10": {"on_each_member's_sign": {"agree": 3, "disagree": 0}, "on_each_pair's_order": {"agree": 3, "disagree": 0}, "mean_difference": -0.12, "mean_absolute_difference_as_percent_of_the_mean_size": 10.0, "mean_absolute_difference_in_changes_between_members_as_percent_of_their_mean_size": 39.6}, "rev-vdW-DF2 against r²SCAN+rVV10": {"on_each_member's_sign": {"agree": 3, "disagree": 0}, "on_each_pair's_order": {"agree": 3, "disagree": 0}, "mean_difference": -0.647, "mean_absolute_difference_as_percent_of_the_mean_size": 40.5, "mean_absolute_difference_in_changes_between_members_as_percent_of_their_mean_size": 16.7}, "RPBE against r²SCAN+rVV10": {"on_each_member's_sign": {"agree": 3, "disagree": 0}, "on_each_pair's_order": {"agree": 3, "disagree": 0}, "mean_difference": -1.13, "mean_absolute_difference_as_percent_of_the_mean_size": 71.0, "mean_absolute_difference_in_changes_between_members_as_percent_of_their_mean_size": 40.6}}}]}